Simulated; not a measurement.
{"formula": "K2CaSnSe4", "space_group": "I-42m", "property": "electric field gradients and quadrupole couplings", "method": {"name": "r²SCAN+rVV10", "program": "dft", "known_error": "In our tests on 74 crystals, 83 quadrupole couplings of various elements lay typically 10% from the measured ones, and within 25% four times in five, though small ones can be far off."}, "notes": ["The gradients are for atoms at rest. Vzz is the tensor's principal value of largest size. A coupling is the size of eQVzz/h, for the isotope's tabulated quadrupole moment Q (Stone, IAEA, INDC(NDS)-0833, 2021).", "Spin–orbit coupling is left out, which can move the gradients at and beside Sn. In our tests it moved some heavy elements' by next to nothing, and Bi's in Bi₂Se₃ by over half.", "The remaining notes are on the crystal's structure and ground state.", "The gap in r²SCAN+rVV10 is typically 20 to 30% too narrow, by our tests."], "structure": {"cell": {"a": 7.968, "c": 7.231}, "sites": [["K", "4c", 0, 0.5, 0], ["Ca", "2a", 0, 0, 0], ["Sn", "2b", 0, 0, 0.5], ["Se", "8i", 0.1794, 0.1794, 0.2846]], "relaxed_in": "r²SCAN+rVV10", "starting_structure": "a calculated one from the Alexandria database"}, "values": {"sites": {"K": {"Vzz_1e21_V_per_m2": -1.66, "asymmetry": 0.64, "Vzz_axis": "at right angles to c", "isotope": "39K", "quadrupole_coupling_size_MHz": 2.41, "highest_NQR_line_MHz": 1.29}, "Ca": {"Vzz_1e21_V_per_m2": -2.7, "asymmetry": 0.0, "isotope": "43Ca", "quadrupole_coupling_size_MHz": 2.66, "highest_NQR_line_MHz": 0.57}, "Sn": {"Vzz_1e21_V_per_m2": -2.12, "asymmetry": 0.0}, "Se": {"Vzz_1e21_V_per_m2": 33.2, "asymmetry": 0.1}}}, "ground_state": {"method": "r²SCAN+rVV10", "program": "dft", "energy_above_hull_meV_per_atom": 32, "magnetic_order": "none"}, "run_times": {"this_property": ["r²SCAN+rVV10 single point with electric field gradients (8 atoms, 192 k-points): 41 s on 4 vCPUs (Intel Xeon)."]}}